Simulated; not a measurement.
{"formula": "ScAlN2", "space_group": "Pmc2_1", "property": "Seebeck coefficient against doping and temperature", "of": {"carriers": "holes"}, "method": {"name": "Boltzmann equation at a constant relaxation time, on r²SCAN's bands with spin–orbit coupling", "program": "The DFT code and BoltzTraP2 26.3.1"}, "notes": ["BoltzTraP2 interpolated the bands from 234 k-points that symmetry leaves distinct, and misses further points near the edges by about 1 meV.", "Each mass is that of one parabolic band with as many holes and the same conductivity or Seebeck coefficient.", "The values without an axis are for grains of all orientations side by side.", "While one sign of carrier conducts, the coefficient depends on how the relaxation time changes with energy, and not on its length. The second set of values has scattering in proportion to the density of states, which in doped crystals missed measurements by more, nearly always falling short, and sometimes had the wrong sign.", "Doping only moves the Fermi level in the static crystal's bands, which is crude at 10²¹ per cm³. Phonon drag and polarons are left out, and whether the crystal can be so doped or so heated isn't calculated.", "The remaining notes are on the crystal's structure and ground state.", "The gap in r²SCAN is typically 20 to 30% too narrow, by our tests."], "caution": "Some of these results are doubtful; see the notes after them.", "values": {"net_doping_per_cm3": [1e+18, 1e+19, 1e+20, 1e+21], "seebeck_coefficient_microvolt_per_K": {"300 K": [544, 347, 167, 87], "600 K": [671, 474, 285, 140], "900 K": [748, 550, 355, 180]}, "seebeck_coefficient_with_scattering_by_density_of_states_microvolt_per_K": {"300 K": [484, 288, 112, -6], "600 K": [578, 380, 188, 39], "900 K": [644, 446, 252, 83]}, "seebeck_coefficient_by_axis_microvolt_per_K": {"a": {"300 K": [538, 341, 158, 49], "600 K": [638, 440, 248, 94], "900 K": [709, 511, 316, 147]}, "b": {"300 K": [542, 345, 162, 53], "600 K": [644, 447, 255, 101], "900 K": [720, 522, 327, 160]}, "c": {"300 K": [546, 350, 172, 105], "600 K": [691, 493, 305, 158], "900 K": [764, 566, 371, 190]}}, "conductivity_over_relaxation_time_1e18_per_ohm_m_s": {"300 K": [0.021, 0.21, 2.0, 16], "600 K": [0.018, 0.18, 1.7, 14], "900 K": [0.014, 0.14, 1.4, 12]}, "conductivity_over_relaxation_time_by_axis_1e18_per_ohm_m_s": {"a": {"300 K": [0.0092, 0.091, 0.86, 5.1], "600 K": [0.0067, 0.067, 0.63, 4.1], "900 K": [0.0045, 0.045, 0.44, 3.2]}, "b": {"300 K": [0.019, 0.19, 1.8, 12], "600 K": [0.014, 0.14, 1.4, 9.2], "900 K": [0.01, 0.1, 0.98, 7.5]}, "c": {"300 K": [0.035, 0.35, 3.4, 32], "600 K": [0.032, 0.32, 3.2, 30], "900 K": [0.029, 0.28, 2.8, 26]}}, "fermi_level_below_the_valence_band_top_eV": {"300 K": [-0.1, -0.04, 0.04, 0.18], "600 K": [-0.26, -0.14, -0.02, 0.15], "900 K": [-0.46, -0.29, -0.1, 0.1]}, "conductivity_mass_in_electron_masses": {"300 K": [1.3, 1.4, 1.4, 1.7], "600 K": [1.6, 1.6, 1.6, 1.9], "900 K": [2.0, 2.0, 2.0, 2.3]}, "seebeck_mass_in_electron_masses": {"300 K": [1.5, 1.5, 1.5, 3.0], "600 K": [2.0, 2.0, 2.1, 2.8], "900 K": [2.4, 2.4, 2.4, 2.7]}, "highest_power_factor_over_relaxation_time_1e10_W_per_m_K2_s": {"300 K": 12, "600 K": 28, "900 K": 40}, "doping_at_that_power_factor_per_cm3": {"300 K": 1e+21, "600 K": 1e+21, "900 K": 1e+21}, "seebeck_coefficient_at_that_power_factor_microvolt_per_K": {"300 K": 87, "600 K": 140, "900 K": 180}, "with_a_coefficient_of_at_least_100_microvolt_per_K": {"highest_power_factor_over_relaxation_time_1e10_W_per_m_K2_s": {"300 K": 7.3}, "doping_at_that_power_factor_per_cm3": {"300 K": 4e+20}, "seebeck_coefficient_at_that_power_factor_microvolt_per_K": {"300 K": 100}}, "gap_of_these_bands_eV": 3.42}, "structure": {"cell": {"a": 3.323, "b": 5.904, "c": 4.952}, "sites": [["Sc", "2a", 0, 0.1755, 0], ["Al", "2b", 0.5, 0.3403, 0.4814], ["N", "2a", 0, 0.1831, 0.5643], ["N", "2b", 0.5, 0.3594, 0.1015]], "relaxed_in": "r²SCAN", "starting_structure": "an ordered model of a disordered alloy, made by putting other elements into a structure from the Materials Project or the Crystallography Open Database and relaxing it with the learned potential PET-OMat"}, "ground_state": {"method": "r²SCAN", "program": "dft", "energy_above_hull_meV_per_atom": 197, "magnetic_order": "none"}, "notes_on_the_results": {"notes": ["The bands have a gap of 3.42 eV, against a gap of 3.42 eV without spin–orbit coupling.", "Within 0.3 eV of their top, the valence bands have maxima at the zone-boundary point k = (0.5, 0.5, 0) (one valley) and at Γ (one valley, 0.17 eV lower). Here k is in the reciprocal axes of the conventional cell. Valleys with a barrier of under 15 meV between them count as one.", "The highest power factor is sought among the dopings of 10¹⁷ to 10²¹ per cm³ that give the coefficient the carriers' own sign, and leave the Fermi level within 0.5 eV of the gap. At 300, 600 and 900 K it is still rising at one of those limits. At 300 K its coefficient is under 100 μV/K in size, so the carriers' own conduction of heat would leave a poor thermoelectric.", "The remaining notes are on the crystal's structure and ground state.", "Another structure of this formula, one from the Materials Project in space group Pna2_1, lies 20 meV per atom below the crystal."], "on_the_method": {"known_error": "In our only tests with gaps over 1 eV in r²SCAN, on three oxides and TiCoSb, whose gaps reach 2.2 eV, it fell short of all 14 measured coefficients, typically by a third."}}, "run_times": {"this_property": ["r²SCAN+SOC single point with band energies, 2 runs (8 atoms, 90 k-points): 10 s (bands at 81 k-points) and 13 s (bands at 168 k-points) on 16 vCPUs (AMD EPYC).", "r²SCAN+SOC single point with band energies (8 atoms, 90 k-points, bands at 9 k-points): 13 s on 4 vCPUs (AMD EPYC).", "BoltzTraP2, band interpolation and Boltzmann transport (8 atoms, 18 bands, 234 irreducible k-points): 10 s on 4 vCPUs (AMD EPYC).", "BoltzTraP2, band interpolation and search for valleys (8 atoms, 18 bands, 234 irreducible k-points): 5 s on 4 vCPUs (AMD EPYC).", "Together these used 8.0 vCPU-minutes."]}}